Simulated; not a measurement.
{"material": "GaN with Y on 16.7% of the cation sites, as a (0001) film at 0% biaxial strain", "wanted": "its permittivity, stiffness and piezoelectric constants", "series": ["GaN with 8 X on cation sites, in a cell of 48 formula units, as a film at 0% strain: the element X changes", "Wurtzites with 8 Y on cation sites, in a cell of 48 formula units, as a film at 0% strain: the host changes", "GaN with n Y on cation sites, in a cell of 48 formula units, as a film at 0% strain: the number n changes", "GaN with 8 Y on cation sites, in a cell of 48 formula units, as a film: the strain changes"], "method": "Plane-wave PAW DFT in our DFT code, at 0 K, in a neutral periodic cell of 48 formula units, Ga40Y8N48, with a smooth cutoff centred at 570 eV (510 in HSE06). Structures were searched with the learned potential PET-MAD, and relaxed on the forces of r²SCAN+rVV10. The cations are in one fixed quasi-random arrangement. The film is a bulk cell with no surfaces, whose plane is held at this strain from the same composition's stress-free wurtzite phase (positive is tensile). Its height is free. Values in r²SCAN, PBEsol and LDA are each relaxed again in that functional, on its own lattice. Gaps are between the last filled and the first empty level on four k-points that include Γ, after a search for lower electronic states, and HSE06's are on the r²SCAN+rVV10 structures. Optical permittivities and Born charges are by perturbation theory, on k-points that our DFT code refines. The ions' harmonic response, the stiffness and the Berry phases are by finite differences on a shifted 2×2×2 k-mesh.", "definitions": "Permittivities are relative and at fixed strain, stiffnesses are at fixed field, and piezoelectric constants are the proper ones. All are those of one domain, with no part from moving walls, hopping defects or a change of phase. Axis 3 is c, from a cation to the anion that it bonds along c, and the tensors are averaged about it. d33f = e33/C33 and e31f = e31 − e33·C13/C33 are a clamped film's, kt² = e33²/(e33² + ε₀·ε33·C33), and the sound speed is the longitudinal one at open circuit. Stiffnesses are the slopes of the stress in the strained state, and C13 is that of σ3. The effective polar frequency is that at which one vibration with all the Born charges' strength would give the ions' part of the permittivity. The shifts are means along axis 3, for a field or a strain along it, and linearity is tested only there. Coordinations are Hoppe's effective ones.", "known_errors": ["Mean errors of r²SCAN+rVV10 against measurements at room temperature, with marks that were set beforehand: undoped wurtzites' stiffness, 5% on 15 values (mark 10%); undoped wurtzites' piezoelectric constants, 17% on 6 values (mark 20%); undoped wurtzites' static permittivity, 8% on 5 values (mark 15%); d33 in wurtzite alloys other than AlScN, 57% on 4 values (mark 30%), which misses; their gain in d33, 37% on 6 changes with doping (mark 50%); wurtzites' optical permittivity, 12% on 11 values (mark 10%) and 37% on 5 changes with doping (mark 50%), which misses.", "For GaN alone, the sizes were off by these amounts: static permittivity +0 to +1% (2 values); stiffness −2 to +5% (5 values); optical permittivity +1% (1 value).", "Most alloys' measured values are films' or resonators', and laboratories differ by up to about half, so that error may not all be the method's. Strained films, GaN's piezoelectric constants and hosts other than AlN, GaN and ZnO weren't checked against measurements.", "Against denser k-meshes, in three alloys, the semilocal permittivities, stiffnesses and e33 moved by 0.2% at most, and the shears' e by under 2%.", "In 8 polar cells VASP, along our DFT code's patterns of shifts, differed on average by 12.6% in the ions' part of ε33, 1.2% in e33 and 0.3% in C33.", "In 12 nitride alloys, the standard deviation between two or three quasi-random arrangements was 0 to 8% in e33, 1 to 12% in d33f and 0 to 5% in ε33."], "phases": {"wurtzite": {"static_permittivity_33": {"r²SCAN+rVV10": 12.55, "r²SCAN": 12.65, "PBEsol": 13.28, "LDA": 12.81}, "static_permittivity_11": {"r²SCAN+rVV10": 10.64, "r²SCAN": 10.71, "PBEsol": 11.22, "LDA": 10.85}, "optical_permittivity_33": {"r²SCAN+rVV10": 5.86, "r²SCAN": 5.84, "PBEsol": 6.4, "LDA": 6.23}, "optical_permittivity_11": {"r²SCAN+rVV10": 5.76, "r²SCAN": 5.74, "PBEsol": 6.27, "LDA": 6.12}, "e33_C_per_m2": {"r²SCAN+rVV10": 1.36, "r²SCAN": 1.29, "PBEsol": 1.35, "LDA": 1.43}, "e31_C_per_m2": {"r²SCAN+rVV10": -0.59, "r²SCAN": -0.55, "PBEsol": -0.57, "LDA": -0.62}, "e15_C_per_m2": {"r²SCAN+rVV10": -0.36, "r²SCAN": -0.33, "PBEsol": -0.34, "LDA": -0.37}, "d33f_pm_per_V": {"r²SCAN+rVV10": 4.8, "r²SCAN": 4.6, "PBEsol": 5.05, "LDA": 5.03}, "e31f_C_per_m2": {"r²SCAN+rVV10": -1.14, "r²SCAN": -1.07, "PBEsol": -1.13, "LDA": -1.21}, "thickness_coupling_kt2_percent": {"r²SCAN+rVV10": 5.5, "r²SCAN": 5.0, "PBEsol": 5.5, "LDA": 5.9}, "C33_GPa": {"r²SCAN+rVV10": 283, "r²SCAN": 281, "PBEsol": 267, "LDA": 284}, "C11_GPa": {"r²SCAN+rVV10": 288, "r²SCAN": 286, "PBEsol": 274, "LDA": 290}, "C12_GPa": {"r²SCAN+rVV10": 135, "r²SCAN": 130, "PBEsol": 127, "LDA": 137}, "C13_GPa": {"r²SCAN+rVV10": 115, "r²SCAN": 111, "PBEsol": 110, "LDA": 119}, "C44_GPa": {"r²SCAN+rVV10": 76, "r²SCAN": 77, "PBEsol": 72, "LDA": 75}, "sound_speed_along_c_km_per_s": {"r²SCAN+rVV10": 7.14, "r²SCAN": 7.12, "PBEsol": 6.93, "LDA": 7.07}, "gap_eV": {"r²SCAN+rVV10": 2.33, "r²SCAN": 2.33, "PBEsol": 1.89, "LDA": 2.07, "HSE06": 3.16}, "lattice_constants_A": {"r²SCAN+rVV10": [3.284, 5.246], "r²SCAN": [3.292, 5.258], "PBEsol": [3.287, 5.25], "LDA": [3.257, 5.203]}, "what_explains_them_in_r²SCAN+rVV10": {"c_over_a": 1.597, "mean_u": 0.3822, "least_and_most_buckling_of_a_column_A": [0.3, 0.71], "volume_per_cation_site_A3": 24.51, "density_g_per_cm3": 5.89, "by_element": {"Ga": {"coordination": 4.0, "bond_A": 1.959, "bader_charge_e": 1.64, "born_charge_11_33_e": [2.67, 2.77], "shift_against_N_pm_per_MV_per_cm": 0.26, "shift_against_N_pm_per_percent_of_strain": 0.77}, "Y": {"coordination": 4.0, "bond_A": 2.214, "bader_charge_e": 2.0, "born_charge_11_33_e": [3.22, 3.49], "shift_against_N_pm_per_MV_per_cm": 0.51, "shift_against_N_pm_per_percent_of_strain": 2.85}, "N": {"coordination": 3.8, "bond_A": 1.978, "bader_charge_e": -1.7, "born_charge_11_33_e": [-2.76, -2.89]}}, "mean_stress_in_the_plane_GPa": 0.0, "effective_polar_frequency_11_33_per_cm": [517, 462], "ions'_part_of_the_permittivity_33": {"linear": 6.7, "between fields of ±1 MV/cm": 6.7}, "with_the_ions_clamped": {"e33_C_per_m2": -0.86, "C33_GPa": 388}, "ions'_part_of_e33_C_per_m2": {"linear": 2.22, "between strains of ±0.5%": 2.22}}}}, "changes": {"from": "GaN with Y on 16.7% of the cation sites, stress-free", "the wurtzite phase's static permittivity along c": {"r²SCAN+rVV10": 0.0, "r²SCAN": 0.0, "PBEsol": 0.0, "LDA": 0.0, "methods_agree_on_the_sign": "too close to tell"}, "the wurtzite phase's e33, in C/m²": {"r²SCAN+rVV10": 0.0, "r²SCAN": 0.0, "PBEsol": 0.0, "LDA": 0.0, "methods_agree_on_the_sign": "too close to tell"}, "the wurtzite phase's d33 with its plane clamped, in pm/V": {"r²SCAN+rVV10": 0.0, "r²SCAN": 0.0, "PBEsol": 0.0, "LDA": 0.01, "methods_agree_on_the_sign": "too close to tell"}, "the wurtzite phase's thickness coupling kt², in %": {"r²SCAN+rVV10": 0.0, "r²SCAN": 0.0, "PBEsol": 0.0, "LDA": 0.0, "methods_agree_on_the_sign": "too close to tell"}, "the wurtzite phase's C33, in GPa": {"r²SCAN+rVV10": 0, "r²SCAN": 0, "PBEsol": 0, "LDA": 0, "methods_agree_on_the_sign": "too close to tell"}}, "r²SCAN+rVV10_structure_of_the_wurtzite_phase": {"cell_A": [[9.853, 0.0, 0.0], [0.0, 11.378, 0.0], [0.0, 0.0, 10.493]], "fractional_positions": {"Ga": "0.0020 0.0009 0.9998; 0.1626 0.2470 0.9980; 0.9975 0.1625 0.2490; 0.1614 0.4082 0.2473; 0.9930 0.0000 0.5004; 0.1558 0.2502 0.4994; 0.9971 0.1667 0.7495; 0.1633 0.4102 0.7526; 0.0085 0.5042 0.9965; 0.1568 0.7561 0.0023; 0.0030 0.6750 0.2505; 0.1569 0.9249 0.2480; 0.9941 0.4997 0.5069; 0.1554 0.7563 0.5006; 0.9964 0.6679 0.7490; 0.1572 0.9213 0.7533; 0.3278 0.9994 0.0025; 0.4987 0.2517 0.0053; 0.3289 0.1742 0.2456; 0.5085 0.4017 0.2518; 0.5062 0.2437 0.4951; 0.3288 0.1587 0.7527; 0.3299 0.4898 0.0147; 0.4979 0.7525 0.9988; 0.5040 0.9262 0.2530; 0.5084 0.7533 0.5080; 0.4987 0.9192 0.7495; 0.8338 0.2516 0.9949; 0.6705 0.1603 0.2546; 0.6750 0.9969 0.5027; 0.8336 0.2498 0.5053; 0.6690 0.1639 0.7441; 0.8407 0.4193 0.7547; 0.6644 0.4997 0.0001; 0.8436 0.7502 0.9974; 0.8395 0.9200 0.2536; 0.6768 0.5003 0.5111; 0.8350 0.7492 0.5061; 0.6759 0.6725 0.7534; 0.8412 0.9146 0.7477", "Y": "0.3316 0.0043 0.4903; 0.5065 0.4020 0.7490; 0.3256 0.6724 0.2331; 0.3288 0.4916 0.4798; 0.3270 0.6708 0.7542; 0.6680 0.0022 0.9921; 0.8449 0.4128 0.2468; 0.6694 0.6741 0.2488", "N": "0.9973 0.0047 0.1865; 0.1584 0.2464 0.1844; 0.9946 0.1634 0.4386; 0.1336 0.4056 0.4305; 0.9974 0.0052 0.6875; 0.1635 0.2454 0.6895; 0.9979 0.1656 0.9363; 0.1671 0.4120 0.9412; 0.0255 0.5168 0.1798; 0.1463 0.7700 0.1837; 0.9967 0.6635 0.4397; 0.1438 0.9138 0.4319; 0.0039 0.5006 0.6947; 0.1437 0.7633 0.6857; 0.0035 0.6656 0.9346; 0.1646 0.9194 0.9412; 0.3304 0.0058 0.1973; 0.5043 0.2390 0.1909; 0.3289 0.1934 0.4293; 0.5284 0.4057 0.4422; 0.3264 0.9949 0.7013; 0.4965 0.2184 0.6773; 0.3325 0.1668 0.9423; 0.4950 0.4173 0.9580; 0.3361 0.4741 0.2075; 0.5004 0.7754 0.1786; 0.3322 0.6871 0.4544; 0.5209 0.9114 0.4384; 0.3204 0.4885 0.6892; 0.5181 0.7584 0.6927; 0.3271 0.6606 0.9751; 0.4795 0.9101 0.9333; 0.6718 0.9993 0.2028; 0.8321 0.2302 0.1801; 0.6730 0.1617 0.4423; 0.8338 0.4151 0.4579; 0.6725 0.9975 0.6964; 0.8332 0.2523 0.6924; 0.6638 0.1896 0.9278; 0.8385 0.4203 0.9463; 0.6548 0.4919 0.1826; 0.8518 0.7622 0.1819; 0.6698 0.6639 0.4592; 0.8348 0.9127 0.4424; 0.6855 0.5099 0.6973; 0.8372 0.7520 0.6916; 0.6689 0.6692 0.9452; 0.8534 0.9086 0.9317"}}, "run_times": ["one phase's search with PET-MAD, and its r²SCAN+rVV10 relaxations in our DFT code (96 atoms): 162 s on 4 vCPUs (AMD EPYC).", "one phase's search with PET-MAD, and its r²SCAN+rVV10 relaxations in our DFT code (96 atoms): 152 s on 8 vCPUs (AMD EPYC).", "one phase's r²SCAN+rVV10 relaxations in our DFT code as a clamped film, with starts and steps from PET-MAD (96 atoms): 259 s on 8 vCPUs (Intel Xeon).", "r²SCAN+rVV10 relaxations and responses to fields and strains, for 1 phase, in our DFT code (96 atoms): 6,835 s on 16 vCPUs (AMD EPYC 9755).", "the phases relaxed again in r²SCAN, in our DFT code, with steps from PET-MAD (96 atoms): 99 s on 8 vCPUs (Intel Xeon).", "r²SCAN relaxations and responses to fields and strains, for 1 phase, in our DFT code (96 atoms): 6,586 s on 16 vCPUs (AMD EPYC 9755).", "the phases relaxed again in PBEsol, in our DFT code, with steps from PET-MAD (96 atoms): 100 s on 8 vCPUs (Intel Xeon).", "PBEsol relaxations and responses to fields and strains, for 1 phase, in our DFT code (96 atoms): 7,044 s on 16 vCPUs (Intel Xeon).", "the phases relaxed again in LDA, in our DFT code, with steps from PET-MAD (96 atoms): 140 s on 8 vCPUs (Intel Xeon).", "LDA relaxations and responses to fields and strains, for 1 phase, in our DFT code (96 atoms): 1,754 s on 16 vCPUs (AMD EPYC).", "HSE06 single points in our DFT code, with a search for lower electronic states (96 atoms): 302 s on 16 vCPUs (Intel Xeon)."]}